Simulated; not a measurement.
{"formula": "InAsS3", "space_group": "Pnma", "property": "electric field gradients and quadrupole couplings", "method": {"name": "r²SCAN+rVV10", "program": "dft", "known_error": "In our tests on 74 crystals, 83 quadrupole couplings of various elements lay typically 10% from the measured ones, and within 25% four times in five, though small ones can be far off."}, "notes": ["The gradients are for atoms at rest. Vzz is the tensor's principal value of largest size. A coupling is the size of eQVzz/h, for the isotope's tabulated quadrupole moment Q (Stone, IAEA, INDC(NDS)-0833, 2021). A site's number counts its element's sites in the structure's order.", "Spin–orbit coupling is left out, which can move the gradients at and beside In. In our tests it moved some heavy elements' by next to nothing, and Bi's in Bi₂Se₃ by over half.", "The remaining notes are on the crystal's structure and ground state.", "The gap in r²SCAN+rVV10 is typically 20 to 30% too narrow, by our tests."], "caution": "The crystal's structure or ground state is in some doubt; see the notes after the results.", "values": {"sites": {"In": {"Vzz_1e21_V_per_m2": 2.69, "asymmetry": 0.39, "isotope": "115In", "quadrupole_coupling_size_MHz": 50.1, "highest_NQR_line_MHz": 8.25}, "As": {"Vzz_1e21_V_per_m2": -16.2, "asymmetry": 0.0, "Vzz_axis": "at 35° to its shortest bond (to S)", "isotope": "75As", "quadrupole_coupling_size_MHz": 122, "highest_NQR_line_MHz": 60.9}, "S1": {"Vzz_1e21_V_per_m2": 3.16, "asymmetry": 0.13, "isotope": "33S", "quadrupole_coupling_size_MHz": 5.31, "highest_NQR_line_MHz": 2.66}, "S2": {"Vzz_1e21_V_per_m2": 12.6, "asymmetry": 0.3, "isotope": "33S", "quadrupole_coupling_size_MHz": 21.2, "highest_NQR_line_MHz": 10.7}, "S3": {"Vzz_1e21_V_per_m2": -14.4, "asymmetry": 0.6, "isotope": "33S", "quadrupole_coupling_size_MHz": 24.1, "highest_NQR_line_MHz": 12.8}}}, "structure": {"cell": {"a": 9.501, "b": 3.68, "c": 13.216}, "sites": [["In", "4c", 0.1467, 0.25, 0.0414], ["As", "4c", 0.0479, 0.25, 0.634], ["S", "4c", 0.0011, 0.25, 0.8794], ["S", "4c", 0.1583, 0.25, 0.4807], ["S", "4c", 0.3162, 0.25, 0.2001]], "relaxed_in": "r²SCAN+rVV10", "starting_structure": "a guess, made by putting other elements into another crystal's structure, and relaxing or resizing it with learned potentials"}, "ground_state": {"method": "r²SCAN+rVV10", "program": "dft", "energy_above_hull_meV_per_atom": 43, "magnetic_order": "none"}, "notes_on_the_results": {"notes": ["Among the atoms of As, Vzz lies along 2 different directions.", "By Löwdin's projections, As's p orbital along the axis of Vzz holds 1.01 electrons, and the two across it 0.81 each on average. These counts move charge from anions to cations, so they compare only between sites with like neighbours, and to about 0.03 electron. In our tests such counts followed large changes of a gradient, but not always those of about 10%.", "The remaining notes are on the crystal's structure and ground state.", "Learned potentials relaxed some other structures of this formula and put them higher, and DFT didn't calculate them, so one may still be lower."]}, "run_times": {"this_property": ["r²SCAN+rVV10 single point with electric field gradients (20 atoms, 84 k-points): 10 s on 16 vCPUs (AMD EPYC).", "r²SCAN+rVV10 single point (20 atoms, 84 k-points): 13 s on 16 vCPUs (AMD EPYC).", "Together these used 6.1 vCPU-minutes."]}}